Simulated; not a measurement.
{"formula": "Rb2PaWO6", "space_group": "Fm-3m", "property": "relaxed structure and formation energy", "method": {"name": "r²SCAN", "program": "dft", "known_error": "On compounds of Pa to Cm in our tests, with or without rVV10, it missed over 50 measured formation enthalpies by 0.07 to 0.08 eV per atom and 147 volumes by 2.2% on average. Its competing phases and elements may have used any of our builds. Put on one zero, their energies agreed within 0.13 meV per atom in nine of ten, but about one magnetic run in fifty ended in another state."}, "notes": ["A learned potential took the relaxation's first steps, and DFT finished it. No distortion of lower symmetry was looked for, except any that an order of spins or orbitals brings, so the crystal may be unstable against one.", "The values with spin–orbit coupling rest on a further run, with no atom moved and the spins started along c. All the others leave it out. With Pa to Cm we haven't tested the coupling's effect on the formation energy against measurement, and it can differ much between functionals and between programs.", "The hull is built from a list of measured and predicted phases of these elements, in the same method. Most of those were relaxed by a learned potential and then loosely by DFT, which in a few left the potential's cell as it was.", "In our tests the cohesive energies of 22 transition metals missed by 0.4 eV per atom on average, and a compound carries its elements' errors in proportion.", "In our tests the cohesive energies of Th to Cm missed by up to 1 eV per atom.", "The states at the Fermi level are averaged over about 0.1 eV.", "The formation energy is relative to bcc Rb, tetragonal Pa, bcc W and O₂ molecules.", "Our list of phases has no other structure of this formula, so none was compared.", "Few compounds of Pa have been made, so a missing competing phase is likelier than usual.", "Protactinium has no stable isotope, so this crystal is radioactive.", "Without a U, r²SCAN can turn an insulating oxide or halide with moments into a metal.", "The magnetic orders were compared without spin–orbit coupling, which is strong on W, and can change which is lowest.", "r²SCAN can give a metal moments that are too large, or that the real one lacks, and can choose the wrong order."], "caution": "Some of these results are doubtful; see the notes after them.", "structure": {"cell": {"a": 8.367}, "sites": [["Rb", "8c", 0.25, 0.25, 0.25], ["Pa", "4a", 0, 0, 0], ["W", "4b", 0.5, 0.5, 0.5], ["O", "24e", 0.2643, 0, 0]], "relaxed_in": "r²SCAN", "before_relaxation": {"source": "a calculated one from the Alexandria database", "space_group": "I4/mmm", "cell": {"a": 6.002, "c": 8.539}, "sites": [["Rb", "4d", 0, 0.5, 0.25], ["Pa", "2a", 0, 0, 0], ["W", "2b", 0, 0, 0.5], ["O", "4e", 0, 0, 0.2722], ["O", "8h", 0.2541, 0.2541, 0]]}}, "values": {"formation_energy_eV_per_atom": -2.748, "energy_above_hull_meV_per_atom": 88, "cohesive_energy_eV_per_atom": 6.04, "band_gap_eV": 0.0, "states_at_fermi_level_per_eV_per_atom": 0.45, "unenhanced_sommerfeld_coefficient_mJ_per_K2_per_mol_of_atoms": 1.07, "density_g_per_cm3": 7.73, "volume_Å3_per_atom": 14.65, "magnetic_order": "ferromagnetic", "kind_of_order_is_decided_in_this_method": true, "net_moment_μB_per_formula_unit": 1.0, "formation_energy_with_spin_orbit_eV_per_atom": -2.755, "band_gap_with_spin_orbit_eV": 0.0, "states_at_fermi_level_with_spin_orbit_per_eV_per_atom": 0.44, "dimensions_of_bonding": 3, "is_polar": false, "nearest_neighbours_Å": {"W–O": 1.97, "Pa–O": 2.21, "Rb–O": 2.96}, "neighbours": {"Rb": "12 O at 2.96 Å [RbO₁₂ cuboctahedron]", "Pa": "6 O at 2.21 Å [PaO₆ octahedron]", "W": "6 O at 1.97 Å [WO₆ octahedron]", "O": "1 W at 1.97 Å, 1 Pa at 2.21 Å and 4 Rb at 2.96 Å"}, "shortest_distances_of_other_pairs_Å": {"Rb–Pa": 3.62, "Rb–W": 3.62}, "lowest_mixture_of_other_formulas": [{"formula": "Rb2WO4", "space_group": "C2/m", "share_of_atoms": 0.583, "formation_energy_eV_per_atom": -2.364, "structure_is_from": "the Materials Project"}, {"formula": "Pa2O5", "space_group": "R-3m", "share_of_atoms": 0.233, "formation_energy_eV_per_atom": -3.848, "structure_is_from": "our own calculations"}, {"formula": "RbPaO3", "space_group": "Pm-3m", "share_of_atoms": 0.167, "formation_energy_eV_per_atom": -3.357, "structure_is_from": "the Materials Project"}, {"formula": "W", "share_of_atoms": 0.017}], "energy_above_that_mixture_meV_per_atom": 88}, "notes_on_the_results": {"notes": ["The crystal's relaxation began in space group I4/mmm with 10 atoms in the primitive cell, and ended within 0.03 Å of the higher symmetry of space group Fm-3m.", "Through its 6 O, Pa shares corners with 6 W. Through its 6 O, W shares corners with 6 Pa. That count leaves out Rb.", "The W ions lie on a symmetry axis and, by a rough count from the net moment, may have their d level partly filled. Uniform strains that split it led to no clearly lower state, but no run started from a Jahn–Teller distortion that alternates from ion to ion. So r²SCAN could have missed a gap that needs such a distortion, or an order of the orbitals or charges."]}, "run_times": {"relaxation_and_ground_state": ["The learned potential PET-MAD, first guess at the structure, which DFT may not use (10 atoms): 16 s on 4 vCPUs (AMD EPYC).", "r²SCAN single point, 18 runs: from 7 s (10 atoms, 5×5×5 k-mesh, light settings) to 33 s (10 atoms, 864 k-points, spin-polarised) on 4 vCPUs (Intel Xeon), summing to 5.6 min.", "r²SCAN single point, 2 runs (40 atoms, spin-polarised): 13 s (32 k-points, light settings) and 51 s (216 k-points) on 16 vCPUs.", "r²SCAN relaxation, 7 runs: from 13 s (10 atoms, 7×7×7 k-mesh, 8 steps) to 2.1 min (40 atoms, 100 k-points, spin-polarised, 11 steps) on 16 vCPUs (Intel Xeon), summing to 6.1 min.", "r²SCAN single point with band energies (10 atoms, 864 k-points, bands at 68 k-points, spin-polarised): 9 s on 16 vCPUs (Intel Xeon).", "r²SCAN single point with band energies (10 atoms, 864 k-points, bands at 8 k-points, spin-polarised): 34 s on 4 vCPUs (Intel Xeon).", "r²SCAN single point with density of states (10 atoms, 5×5×5 k-mesh, 10×10×10 k-mesh for the density of states, spin-polarised): 26 s on 4 vCPUs (Intel Xeon).", "r²SCAN+SOC single point with density of states (10 atoms, 5×5×5 k-mesh, 10×10×10 k-mesh for the density of states): 21 s on 16 vCPUs (Intel Xeon).", "Together these used 2.5 vCPU-hours."]}}